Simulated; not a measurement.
{"formula": "Rh5IrPt4", "space_group": "P4/mmm", "property": "electric field gradients and quadrupole couplings", "method": {"name": "r²SCAN", "program": "dft", "known_error": "These runs use the DFT code's usual PAW data, as the ground state did."}, "notes": ["The gradients are for atoms at rest. Vzz is the tensor's principal value of largest size. A coupling is the size of eQVzz/h, for the isotope's tabulated quadrupole moment Q (Stone, IAEA, INDC(NDS)-0833, 2021). A site's number counts its element's sites in the structure's order.", "Spin–orbit coupling is left out, which can move the gradients at and beside Ir and Pt. In our tests it moved some heavy elements' by next to nothing, and Bi's in Bi₂Se₃ by over half.", "The gradients are those of the magnetic state, whose order, uneven filling of the orbitals or slight distortion can give a site a gradient or an asymmetry that the structure's symmetry forbids. Where it makes a site's atoms differ, the largest is given. An NQR line leaves out the hyperfine field of that order, which would split it."], "caution": "Some of these results are doubtful; see the notes after them.", "values": {"sites": {"Rh1": {"Vzz_1e21_V_per_m2": -0.07, "asymmetry": 0.0}, "Rh2": {"Vzz_1e21_V_per_m2": -0.44, "asymmetry": 0.0}, "Rh3": {"Vzz_1e21_V_per_m2": -0.41, "asymmetry": 0.0}, "Ir": {"Vzz_1e21_V_per_m2": -1.5, "asymmetry": 0.0, "Vzz_axis": "along c", "isotope": "191Ir", "quadrupole_coupling_size_MHz": 29.6, "highest_NQR_line_MHz": 14.8}, "Pt1": {"Vzz_1e21_V_per_m2": 0.94, "asymmetry": 0.0}, "Pt2": {"Vzz_1e21_V_per_m2": 1.15, "asymmetry": 0.0}}}, "structure": {"cell": {"a": 2.725, "c": 19.418}, "sites": [["Rh", "1a", 0, 0, 0], ["Rh", "2g", 0, 0, 0.2006], ["Rh", "2g", 0, 0, 0.4045], ["Ir", "1d", 0.5, 0.5, 0.5], ["Pt", "2h", 0.5, 0.5, 0.1003], ["Pt", "2h", 0.5, 0.5, 0.3015]], "relaxed_in": "r²SCAN", "starting_structure": "a calculated one from the Alexandria database"}, "ground_state": {"method": "r²SCAN", "program": "dft", "energy_above_hull_meV_per_atom": 8, "magnetic_order": "ferrimagnetic", "kind_of_order_is_decided_in_this_method": false}, "notes_on_the_results": {"notes": ["At Ir, a coarser mesh of k-points changes the gradient by 9%.", "By Löwdin's projections in the DFT code, Ir's d orbitals hold 7.79 electrons, and dxy + dx²−y² − (dxz + dyz)/2 − dz² is −0.03, with z along the axis of Vzz. These counts move charge from anions to cations, so they compare only between sites with like neighbours, and to about 0.03 electron. A positive imbalance makes Vzz more positive, but uneven p orbitals, which aren't counted, often outweigh it.", "The gradient at Pt1 and Pt2 is what is left of large parts that cancel.", "The gradient at Ir is less sure than the known error says.", "At Rh1, Rh2, Rh3, Pt1 and Pt2, a coarser mesh of k-points may change the gradient by up to a quarter, or by 0.04 × 10²¹ V/m² where it is small.", "We haven't compared a gradient at Pt1 and Pt2 with measurement, so the known error doesn't cover it.", "The remaining notes are on the crystal's structure and ground state.", "The magnetic order is undecided, since the lowest states are too close to rank with confidence. DFT often gives a metal weak moments that the real one lacks, so this one's may not be real.", "We don't give the band gap with spin–orbit coupling, which is in doubt."]}, "run_times": {"this_property": ["r²SCAN single point with electric field gradients (10 atoms, 2,646 k-points, spin-polarised): 3.7 min on 16 vCPUs (Intel Xeon).", "r²SCAN single point with electric field gradients on a coarser k-mesh as a check (10 atoms, 1,296 k-points, spin-polarised): 2.6 min on 4 vCPUs (Intel Xeon).", "r²SCAN single point (10 atoms, 676 k-points, spin-polarised): 27 s on 16 vCPUs (AMD EPYC).", "Together these used 76 vCPU-minutes."]}}